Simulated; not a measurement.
{"formula": "Cs2KVBr6", "space_group": "Fm-3m", "property": "refractive index and optical absorption", "method": {"name": "r²SCAN+U+rVV10 by independent particles, moved to HSE06's gap, without excitons, local fields, phonons or spin–orbit coupling", "program": "dft", "known_error": "We have no test on magnets, and in our tests on 54 other crystals with direct gaps over 1.2 eV, it missed the refractive index measured below the gap by 3% on average."}, "notes": ["In a magnet one shift for all transitions is crude, and those within an ion's own shell, which colour many such crystals, are missing. Its magnetic order, with its orbitals, has less symmetry than the given structure, and so adds to any difference between polarisations. Domains, or warmth, would average that part out.", "The onsets share the error of HSE06's gap. In our tests on 44 magnetic insulators of 3d metals, HSE06 missed the measured gap, mostly an edge of absorption, by 0.7 eV on average, and was usually too wide.", "The remaining notes are on the crystal's structure and ground state.", "In our tests on five chlorides and bromides, the gap in r²SCAN with a U was up to 1.5 eV too narrow.", "r²SCAN+U+rVV10 can choose the wrong magnetic order, or give one to a crystal that really has none."], "caution": "Some of these results are doubtful; see the notes after them.", "values": {"refractive_index_at_long_wavelengths": 1.78, "electronic_permittivity": 3.16, "refractive_index_at_589_nm": 1.83, "abbe_number": 19, "onset_of_direct_absorption_at_1_per_μm_eV": 2.89, "onset_above_band_gap_eV": 0.07, "onset_of_direct_absorption_at_10_per_μm_eV": 4.78, "direct_absorption_at_589_nm_per_μm": 0, "efficiency_of_an_ideal_solar_cell_0.5_μm_thick_by_direct_absorption_percent": 3.9}, "structure": {"cell": {"a": 11.194}, "sites": [["Cs", "8c", 0.25, 0.25, 0.25], ["K", "4a", 0, 0, 0], ["V", "4b", 0.5, 0.5, 0.5], ["Br", "24e", 0.2729, 0, 0]], "relaxed_in": "r²SCAN+U+rVV10 (U = 1 eV on V)", "starting_structure": "a calculated one from the Open Quantum Materials Database"}, "ground_state": {"method": "r²SCAN+U+rVV10", "program": "dft", "energy_above_hull_meV_per_atom": 20, "magnetic_order": "ferromagnetic", "kind_of_order_is_decided_in_this_method": false}, "notes_on_the_results": {"notes": ["Every transition is moved up by 1.26 eV, which makes the least direct gap 2.84 eV, as in HSE06. The band gap in HSE06 is 2.82 eV, and without a phonon or the flip of a spin nothing is absorbed between the two.", "The transition across r²SCAN+U+rVV10's least direct gap, at X, is forbidden or nearly so: its Kane energy 2|p|²/m is under 0.01 eV. The first transition at that point whose mean Kane energy is 1 eV or more lies 2.26 eV higher.", "The polarisations' onsets lie close together: their spread, from where one reaches 1 per μm to where all do, is 0.03 eV.", "Up to 10 eV, the mean ε₂, smoothed by 0.1 eV, has 6 peaks, of which the lowest in energy and the most prominent are 0.73 at 3.7 eV, 2.3 at 5.1 eV, 2.4 at 6.7 eV and 4.3 at 8.7 eV.", "Sunlight (AM1.5G) offers 3.0 mA/cm² above the band gap of 2.82 eV, of which a film 500 nm thick on a mirror, with no reflection at its front, absorbs 1.7. With only the radiative loss of a perfect absorber with that gap, a film's efficiency would be 3.9%.", "The order of its spins splits polarisations that the given structure makes alike, so the spread of the onsets is unsure, and the birefringence may owe something to that order.", "The remaining notes are on the crystal's structure and ground state.", "The magnetic order is undecided, since the lowest states are too close to rank with confidence. The spins lie 7.9 Å or more apart and hardly couple, so they would be paramagnetic at all but the lowest temperatures.", "The gap depends on the order: in r²SCAN+U+rVV10 and on the same k-points, another state, with opposed spins and no net moment, has a gap that is 0.10 eV wider."]}, "run_times": {"this_property": ["HSE06 single point with band energies (10 atoms, 3×3×3 k-mesh, bands at 3 k-points, spin-polarised): 30 s on 16 vCPUs (Intel Xeon).", "r²SCAN+U+rVV10 single point with independent-particle optics (10 atoms, 128 k-points, 107 bands, k·p interpolation between the k-points, spin-polarised): 25 s on 16 vCPUs (Intel Xeon).", "r²SCAN+U+rVV10 single point with independent-particle optics (10 atoms, 128 k-points, 1 k-point for the optics, 26 empty bands, spin-polarised): 28 s on 16 vCPUs (Intel Xeon).", "Together these used 22 vCPU-minutes."]}}